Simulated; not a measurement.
{"material": "amorphous SiO₂/largely crystalline HfO₂ with an oxide layer of 75% Mg and 25% Ca", "family": "dipole layers between amorphous silica and largely crystalline hafnia", "design": {"dopant": "Mg", "codopant": "Ca", "share": 25}, "added_cations_1e14_per_cm2": {"Ca": 1.81, "Mg": 5.44}, "method": "Learned potentials made this structure. NEP89 quenched the two films, and PET-MAD relaxed them, and then, with every mass set to 25 u, melted the middle of the stack at 5000 K, held it at 3200 K for 4.5 ps, cooled it to 1400 K in 9 ps and then to 100 K, and relaxed it. r²SCAN in our DFT code at 500 eV (PAW, Γ point, dipole correction) then relaxed it for up to 12 steps, towards 0.12 eV/Å. Atoms tagged 0 stayed where the potentials put them, and those tagged 2 moved as one body. The undoped stacks' and crystalline oxides' values were calculated beforehand in our DFT code, with the same PAW files. A threshold shift is the vacuum step of a blank, which is the same stack with a layer of HfO₂, less this stack's.", "check_against_measurements": {"summary": "This method missed its check against measured shifts twice. At first, against the stack with no layer, only three of La, Al, Y, Mg and Sc had the right sign, where four were asked. The blank was brought in after that, and Ti, Ta, Sr and three lanthanides were tried, the last with Y standing in for them in the melt. Differences between layers were then 0.32 V off (root mean square), where 0.25 was allowed and predicting no change gives 0.44. Against the blank, ten of the 11 shifts were too negative, and two of the three measured as positive weren't reproduced. The most negative shift was about twice the largest reported for it, and for the four new elements with negative measured shifts, differences were no better than predicting none. So the check supports a large change's direction, and not its size. Most measured doses are unknown, and two values are inferred from abstracts. The other elements, and the gap, thickness and energy, are unchecked.", "properties": {"threshold shift": {"bar": "missed, with differences between layers 0.32 V off, where 0.25 was allowed and predicting no change gives 0.44, and two of three measured positive shifts not reproduced", "least_change_taken_as_resolved": "0.75 V"}}}, "limits": "There is no silicon channel, gate metal or fixed charge, and the layer was put at the interface by hand. The potentials have no explicit long-range electrostatics. PET-MAD's energies favour large dipoles more than r²SCAN's do, so it probably exaggerates differences between layers. The slab's free faces can set its gap. The melt's height is fixed by an assumed volume for each oxide, which the added thickness mostly repeats.", "zero_of_the_shifts": "The blank only adds HfO₂ to HfO₂, which should shift nothing, yet its vacuum step lies 0.26 ± 0.05 V from that of the stack with no layer, for an unknown cause. So the zero of these shifts is unsure by about that much, and those from the blank were mostly more negative than the measured ones.", "cells": 128, "threshold_shift_V": {"mean": -0.391, "standard_error": 0.074}, "added_thickness_angstrom": {"mean": 1.641, "standard_error": 0.021}, "slab_gap_r2SCAN_plus_HSE06_opening_eV": {"mean": 4.943, "standard_error": 0.038}, "energy_per_cation_from_crystalline_oxide_eV": {"mean": -0.111, "standard_error": 0.031}, "single_cells_shifts_V": [0.93, -1.58, -0.17, -1.53, -0.07, -0.29, 0.22, -0.89, -0.21, 0.0, -0.48, -1.12, 0.42, 1.03, 0.05, -1.29, 0.09, -1.73, -0.93, -0.8, -0.53, -1.57, 0.11, -0.78, -0.81, -2.11, -0.26, 0.51, -0.35, -0.12, -0.8, -0.9, -1.71, -0.18, -0.99, -0.8, -0.31, 0.66, -0.43, 0.25, 0.03, -0.49, -0.79, -1.67, -0.51, 0.41, -0.35, 0.41, -0.58, 0.24, -0.08, 0.57, -0.4, 0.48, 0.32, 0.01, -1.05, -1.51, 0.08, -1.33, 0.05, -0.49, -0.6, -0.84, -0.52, -0.71, 0.16, -1.72, -1.08, -0.8, -0.05, -0.35, 1.31, -1.26, -0.2, -0.44, -0.04, -1.21, -0.49, -0.69, -1.15, 0.02, -0.36, -0.03, -0.02, -2.5, -0.25, 1.43, -1.89, -2.51, 0.04, 0.2, 0.56, 0.55, 0.41, 1.21, -1.89, -0.05, -0.85, -0.27, -0.1, -2.57, 0.78, -0.38, 1.22, 1.78, -0.14, -0.37, -0.89, -0.27, -0.71, -2.41, 0.2, -0.06, 0.6, -1.51, 0.12, -1.57, -0.69, 0.59, 0.05, -1.42, 0.61, 0.03, 0.08, 0.34, 0.21, -0.46], "report": "Means over 128 cells, each ± its standard error. Of its oxygens, 61% also bind Si and 54% Hf. Its depths have a standard deviation of 1.8 Å.\nMg: effective coordination number 4.1, with Mg–O bonds of 2.02 Å. Of its oxygens, 57% also bind Si and 56% Hf. Its depths have a standard deviation of 2.1 Å.\nAgainst the stack with no layer, Si–O–Si bridges change by −3.4 ± 0.2 a cell, and oxygens on just one Si by +7.0 ± 0.4. Against the blank, whose HfO₂ itself opens about two bridges, they change by −1.4 ± 0.2 and +2.9 ± 0.4.\nThickness added to the stack with no layer: +1.64 ± 0.02 Å. The melt was held 1.66 Å taller, by an assumed 22.9 Å³ for each added cation with its oxygen, so this thickness mostly repeats an input.\nGap of the whole slab: 4.94 ± 0.04 eV, against 5.09 in the blank. It is r²SCAN's mean of 3.90 eV, plus the 1.05 eV that HSE06 adds in 4 of the cells.\nIn r²SCAN the highest filled state lies 95% on O, with 21% in the two unmelted outer layers. In r²SCAN the lowest empty state lies 47% on O, 44% on Hf, 5% on Si, with 66% in the two unmelted outer layers. A state's shares are as our DFT code divides it among the atoms, and another division would give other shares.\nEnergy to take in a cation from CaO (space group 225, relaxed in r²SCAN in VASP) and MgO (space group 225, relaxed in r²SCAN in VASP): −0.11 ± 0.03 eV. It includes what the fast quench leaves in the glass.\nr²SCAN's root mean square force on the melted atoms was 0.17 eV/Å before it relaxed them. The largest force left in a cell has a median of 0.10 eV/Å, and is at most 1.53.", "run_times": ["melt and quench of 2 cells with the learned potential PET-MAD, 64 runs (160 atoms): 2,763 to 6,867 s each on 4 vCPUs (AMD EPYC).", "r²SCAN relaxation in our DFT code, 128 runs (160 atoms): 96 to 1,149 s each on 16 vCPUs (AMD EPYC, Intel Xeon).", "HSE06 single point in our DFT code, 4 runs (160 atoms): 396 to 776 s each on 16 vCPUs (AMD EPYC, Intel Xeon)."]}